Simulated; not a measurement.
{"formula": "CaLaAu2", "space_group": "Amm2", "property": "optical response and colour of a metal", "method": {"name": "r²SCAN", "program": "dft", "known_error": "In our tests on 21 metals, its reflectance near 633 nm missed the measured one by 4 percentage points in the median, but by 19 to 28 in copper, TiN and AuAl₂, and in an earlier test by 38 in VN."}, "notes": ["The spectrum is that of independent particles, without local fields or spin–orbit coupling. The free electrons' damping isn't calculated, but taken as 0.1 eV. The transitions between bands are smeared by 0.1 eV, and their lifetimes, which would smooth peaks and dips, are left out.", "A reflectance is a flat surface's at normal incidence, and the colour is that of its mirror reflection in daylight. They and ε are means over polarisations. The film is free-standing and has that mean ε, and the sunlight is AM1.5G. The sphere is far smaller than the wavelength, and a value for a range is a mean over photon energy. The dip is the lowest clear local minimum from 390 to 750 nm, and its place is only rough.", "r²SCAN puts the filled d bands of Au too high, so any transitions from them begin too low, in a true metal by some tenths of an eV. r²SCAN misplaces the f levels of La, so the transitions from or to them are unreliable.", "The lowest plasmon is taken as the first energy at which ε₁ rises through zero with an ε₂ under 2, or under 5 if that zero is sharp. The strongest peak of energy loss can lie far higher. Over 8 eV ε₁ often grazes zero, so the plasmon can be many eV wide, and another zero could have counted. Its energy hasn't been tested against measurement."], "values": {"unscreened_plasma_energy_of_free_electrons_eV": 4.03, "least_unscreened_plasma_energy_over_polarisations_eV": 2.68, "polarisation_of_plasmon_and_onset": "along a", "lowest_plasmon_eV": 11.39, "interband_onset_eV": null, "reflectance_percent": {"450 nm": 37, "550 nm": 52, "633 nm": 63, "650 nm": 64}, "permittivity_at_633_nm": {"ε1": -7.1, "ε2": 8.4}, "dip_in_reflectance": {"wavelength_nm": 420, "reflectance_percent": 33}, "interband_ε2": {"0.5 eV": 69, "0.75 eV": 60, "1 eV": 38, "1.25 eV": 20, "1.5 eV": 14, "2 eV": 7.8, "3 eV": 5.9, "5 eV": 5.9}, "plasmonic_quality_−ε1/ε2_at_633_nm": 0.85, "colour_CIELAB": {"L*": 78, "a*": 4, "b*": 17, "C*": 17}, "sunlight_absorbed_by_an_opaque_piece_percent": 37, "daylight_through_a_10_nm_film_percent": 49, "width_of_hyperbolic_range_eV": 0.0, "absorption_of_a_small_sphere_in_water_um2_per_um3": {"400 to 700 nm": 34, "700 to 1350 nm": 5.7}, "mean_interband_ε2_from_800_to_2500_nm": 39}, "structure": {"cell": {"a": 4.756, "b": 4.009, "c": 11.114}, "sites": [["Ca", "2a", 0, 0, 0], ["La", "2b", 0.5, 0, 0.2726], ["Au", "2a", 0, 0, 0.7217], ["Au", "2b", 0.5, 0, 0.5524]], "relaxed_in": "r²SCAN", "starting_structure": "a calculated one from the Alexandria database"}, "ground_state": {"method": "r²SCAN", "program": "dft", "energy_above_hull_meV_per_atom": 10, "magnetic_order": "none"}, "notes_on_the_results": {"notes": ["The free electrons' plasma energy is 4.03 eV (5.0 along a, 4.1 along b and 2.7 along c). The plasmon is given for light polarised along a, where the crystal conducts best. That polarisation's ε₁ first rises through zero at 2.56 eV, but with an ε₂ of 5.2 that is too damped to count as a plasmon. The lowest zero that is sharp, or has little loss, is the plasmon at 11.39 eV.", "Up to 8 eV, the mean ε₂ of the transitions between bands has local peaks of 72 at 0.6 eV, 7.3 at 3.3 eV and 6.4 at 4.8 eV. For light polarised along a, the ε₂ of the transitions between bands is already over 1 at 0.3 eV, the lowest energy that is looked at, so no onset is given. A clear window, in which it stays under 1 just above the plasmon, is looked for only where the plasmon lies under 5 eV.", "At 633 nm, by axis, ε is −5.3 + 6.8i along a, −9.3 + 7.2i along b and −6.7 + 11i along c. Depending on the polarisation, it reflects 58% along a, 70% along b and 60% along c, a contrast of 13 points by the unrounded values.", "Between 0.5 and 5 eV, a small sphere of it in water absorbs with its most prominent peak at 3.74 eV, where its cross-section for each volume is 51 μm² per μm³ and ε is −0.15 + 5.4i for the polarisation that absorbs most. The sphere's plasmon needs ε₁ near −3.5 and a small ε₂.", "From 2.56 eV to 3.61 eV, ε₁ is negative for one polarisation and positive for another, and that is the widest of several such stretches. But to count as hyperbolic it has to be larger in size than ε₂ in both, and no such range is 0.05 eV wide. Within that stretch it comes nearest at 2.97 eV, where ε is 1.6 + 6.6i along a, −1.5 + 5.0i along b and 1.8 + 6.1i along c.", "The remaining notes are on the crystal's structure and ground state.", "The crystal lies 10 meV per atom above another structure of this formula, one built by analogy with a form of LaEuAu₂, in space group P2_1/m."]}, "run_times": {"this_property": ["r²SCAN single point with independent-particle optics (4 atoms, 576 k-points, 78 bands, k·p interpolation between the k-points): 95 s on 4 vCPUs (Intel Xeon)."]}}